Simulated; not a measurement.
{"formula": "NiRhPd", "space_group": "I4mm", "property": "magnetic ground state among collinear orders", "method": {"name": "r²SCAN", "program": "dft", "known_error": "On metals of V to Ni other than oxides and halides in our tests, it told rightly whether a magnet has a net moment or is an antiferromagnet in 82 of 96, made strong magnets' net moments 14% too large on average, and gave moments to 13 of 22 that have no magnetic order. Its competing phases and elements may have used any of our builds. Put on one zero, their energies agreed within 0.13 meV per atom in nine of ten, but about one magnetic run in fifty ended in another state."}, "notes": ["The moments are spins alone, and a site's is that within a sphere whose radius is about 0.4 of its atom's shortest bond.", "Moments that are too large can reverse the polarisation's sign, as they do in iron.", "In our tests r²SCAN made most magnetic metals' net moments too large, a few by over half. A weak moment can be several times too large, and even a large one may not be real."], "caution": "Some of these results are doubtful; see the notes after them.", "structure": {"cell": {"a": 2.685, "c": 11.058}, "sites": [["Ni", "2a", 0, 0, 0], ["Rh", "2a", 0, 0, 0.3479], ["Pd", "2a", 0, 0, 0.6645]], "relaxed_in": "r²SCAN", "starting_structure": "a calculated one from the Alexandria database"}, "values": {"magnetic_order": "ferromagnetic", "kind_of_order_is_decided_in_this_method": true, "net_moment_μB_per_formula_unit": 2.3, "magnetisation_T": 0.67, "site_moments_μB": {"Ni": 1.06, "Rh": 0.99, "Pd": 0.36}, "spin_polarisation_at_fermi_level_percent": -61, "list_of_orders": [{"order": "parallel spins", "energy_meV_per_magnetic_atom": 0}, {"order": "spins opposed in none of the Ni–Rh pairs at 2.53 Å, none of the Ni–Ni pairs at 2.69 Å and all of the Ni–Rh pairs at 3.84 Å", "energy_meV_per_magnetic_atom": 24}, {"order": "spins opposed in all of the Ni–Ni pairs at 2.69 Å (no moment on Rh)", "energy_meV_per_magnetic_atom": 77}]}, "ground_state": {"method": "r²SCAN", "program": "dft", "energy_above_hull_meV_per_atom": 38}, "notes_on_the_results": {"notes": ["By their coarse meshes of k-points, the list's energies can be several meV off.", "The polarisation is averaged over about 0.1 eV, and is negative since it favours the minority spin.", "This is the lowest state found from 12 collinear starts. The list's distances and energies, per Ni or Rh atom, are from rougher runs with fewer k-points, on the structure relaxed from parallel spins. With the two compared states relaxed and with the full k-points, the best other state lies 21 meV per Ni or Rh atom higher. The list leaves out further states, from +82 up.", "The ground state leaves out spin–orbit coupling, which is strong on Rh, and can change or remove the moments, and with them the order and any gap."]}}